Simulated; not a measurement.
{"formula": "AgHg2BS4", "space_group": "Pmn2_1", "property": "surface energy and band edges", "of": {"face": "(0 1 0)", "termination": "2 S, with 2 Hg at 0.15 Å beneath it as cut"}, "method": {"name": "r²SCAN on a slab, with HSE06 for the band edges that are marked so", "program": "dft", "known_error": "In our tests on ten faces, ionisation energies were on average 0.4 eV off in HSE06 and 0.8 in r²SCAN, and up to 1.1 and 1.7 too low (MgO), and seven faces' affinities 0.3 and 0.4 eV off on average, and up to 0.9 and 1.2; the surface energy is untested."}, "notes": ["The cut breaks 7.9 Hg–S (2.63 Å) bonds per nm², for the two new faces together.", "The slab is bare and stoichiometric. A learned potential (PET-OMat) chose its cut and starting positions, from which r²SCAN relaxed it, with its middle held. A reconstruction may have been missed.", "The values leave out spin–orbit coupling.", "The remaining notes are on the crystal's structure and ground state.", "r²SCAN puts Cu's and Ag's filled d levels too high, so such a compound's gap is typically 0.6 to 1.1 eV too narrow, and can close."], "structure": {"cell": {"a": 7.796, "b": 6.621, "c": 6.456}, "sites": [["Ag", "2a", 0, 0.148, 0], ["Hg", "4b", 0.2432, 0.2992, 0.4694], ["B", "2a", 0, 0.8108, 0.4944], ["S", "2a", 0, 0.0816, 0.6084], ["S", "2a", 0, 0.8099, 0.1947], ["S", "4b", 0.2088, 0.6784, 0.5848]], "relaxed_in": "r²SCAN", "starting_structure": "a calculated one from the Alexandria database", "slab": {"atoms": 48, "thickness_A": 19.9, "surface_cell": {"a": 6.46, "b": 7.8, "gamma": 90.0}}}, "values": {"surface_energy_J_per_m2": 0.23, "ionisation_energy_eV": 5.96, "electron_affinity_eV": 4.97, "ionisation_energy_hse06_eV": 6.38, "electron_affinity_hse06_eV": 4.74, "gap_at_face_eV": 0.99, "tensile_surface_stress_averaged_over_directions_N_per_m": 0.3, "outer_atoms_move_out_from_slab_middle_A": {"S": 0.13}}, "ground_state": {"method": "r²SCAN", "program": "dft", "energy_above_hull_meV_per_atom": 29, "magnetic_order": "none"}, "notes_on_the_results": {"notes": ["Another cut of this face gives 0.26 J/m²."]}, "run_times": {"this_property": ["The learned potential PET-OMat, first guess at the structure, which DFT may not use (16 atoms): 12 s on 4 vCPUs (Intel Xeon).", "The learned potential PET-OMat, screening and relaxations of candidate slabs, 3 runs (at most 128 atoms): from 1.9 min (1 face) to 8.4 min (13 faces) on 16 vCPUs, summing to 13 min.", "r²SCAN relaxation in a fixed cell (48 atoms, 12 k-points, cell with vacuum, 14 steps): 9.3 min on 4 vCPUs (Intel Xeon Platinum 8259CL).", "r²SCAN relaxation in a fixed cell, 2 runs (cell with vacuum): 33 s (32 atoms, 16 k-points, 5 steps) and 61 s (48 atoms, 12 k-points, 8 steps) on 16 vCPUs (AMD EPYC).", "r²SCAN single point, 5 runs: from 19 s (16 atoms, 5×5×5 k-mesh) to 1.9 min (48 atoms, 15 k-points, cell with vacuum) on 4 vCPUs, summing to 4.6 min.", "r²SCAN single point (32 atoms, 25 k-points, cell with vacuum): 28 s on 16 vCPUs (AMD EPYC).", "r²SCAN relaxation in a fixed cell, 7 runs (cell with vacuum): from 32 s (32 atoms, 12 k-points, 7 steps) to 2.0 min (64 atoms, 12 k-points, 10 steps) on 16 vCPUs (AMD EPYC), summing to 7.2 min.", "r²SCAN single point, 15 runs: from 14 s (32 atoms, 9 k-points, cell with vacuum) to 6.1 min (96 atoms, 45 k-points, cell with vacuum) on 16 vCPUs (AMD EPYC), summing to 16 min.", "r²SCAN single point, 2 runs (32 atoms, 9 k-points, cell with vacuum): 34 to 40 s each on 4 vCPUs (AMD EPYC).", "r²SCAN single point with band energies, 5 runs (cell with vacuum): from 64 s (48 atoms, 20 k-points, bands at 16 k-points) to 88 s (64 atoms, 15 k-points, bands at 14 k-points) on 16 vCPUs (AMD EPYC), summing to 6.1 min.", "r²SCAN single point with band energies, 2 runs (16 atoms, bands at 1 k-point): 19 s (54 k-points) and 23 s (64 k-points) on 4 vCPUs (AMD EPYC).", "HSE06 single point with band energies (16 atoms, 54 k-points, bands at 2 k-points): 46 s on 16 vCPUs (AMD EPYC).", "HSE06 single point, 5 runs (cell with vacuum): from 48 s (32 atoms, 9 k-points) to 2.5 min (48 atoms, 6 k-points) on 16 vCPUs (AMD EPYC), summing to 7.8 min.", "Together these used 15 vCPU-hours.", "These runs were for 6 cuts of its faces together."]}}